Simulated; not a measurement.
{"formula": "Tl3HgZn2F9", "space_group": "P-3m1", "property": "refractive index and optical absorption", "method": {"name": "r²SCAN by independent particles, moved to HSE06's gap, without excitons, local fields, phonons or spin–orbit coupling", "program": "dft", "known_error": "In our tests on 54 crystals with direct gaps over 1.2 eV, it missed the refractive index measured below the gap by 3% on average, while Abbe numbers were about a quarter too high, and absorption near the edge was often only half the measured."}, "notes": ["If p, d or f levels of Tl and Hg form a band edge, spin–orbit coupling mixes them, which can brighten a weak or forbidden transition, though not one that parity forbids.", "The onsets rest on HSE06's gap, which is too narrow in such halides, and leave out excitons, which lower a real edge and so take back part of that error. In our tests on five, that gap lay from 1.5 eV under the measured edge of absorption to 0.3 above it.", "In our tests on five halides of Tl or Pb, HSE06's gap with the coupling was 0.4 to 1.0 eV narrower than the measured one.", "The remaining notes are on the crystal's structure and ground state.", "Without spin–orbit coupling, the gap in r²SCAN of a halide of Tl or Pb is typically about 10% too narrow.", "With spin–orbit coupling a gap in r²SCAN is usually too narrow, so it needn't be nearer the real one than the gap without."], "caution": "Some of these results are doubtful; see the notes after them.", "values": {"refractive_index_at_long_wavelengths": 1.84, "electronic_permittivity": 3.37, "refractive_index_at_589_nm": 1.88, "birefringence_at_long_wavelengths": 0.002, "birefringence_at_589_nm": 0.003, "abbe_number": 29, "onset_of_direct_absorption_at_1_per_μm_eV": 4.47, "onset_above_band_gap_eV": 0.07, "onset_of_direct_absorption_at_10_per_μm_eV": 4.76, "direct_absorption_at_589_nm_per_μm": 0, "efficiency_of_an_ideal_solar_cell_0.5_μm_thick_by_direct_absorption_percent": 0.0}, "structure": {"cell": {"a": 5.97, "c": 7.424}, "sites": [["Tl", "1a", 0, 0, 0], ["Tl", "2d", "1/3", "2/3", 0.3292], ["Hg", "1b", 0, 0, 0.5], ["Zn", "2d", "1/3", "2/3", 0.8486], ["F", "3e", 0.5, 0, 0], ["F", "6i", 0.1761, 0.8239, 0.6874]], "relaxed_in": "r²SCAN", "starting_structure": "a calculated one from the Alexandria database"}, "ground_state": {"method": "r²SCAN", "program": "dft", "energy_above_hull_meV_per_atom": 5, "magnetic_order": "none"}, "notes_on_the_results": {"notes": ["Every transition is moved up by 0.80 eV, which makes the least direct gap 4.47 eV, as in HSE06. The band gap in HSE06 is 4.40 eV, and without phonons nothing is absorbed between the two.", "The transition across r²SCAN's least direct gap, at A, is forbidden or nearly so: its Kane energy 2|p|²/m is under 0.01 eV. The first transition at that point whose mean Kane energy is 1 eV or more lies 1.61 eV higher.", "Up to 11 eV, the mean ε₂, smoothed by 0.1 eV, has peaks of 1.5 at 5.1 eV, 4.3 at 6.6 eV and 5.0 at 9.1 eV.", "Spin–orbit coupling, which is left out, narrows the least direct gap by 0.07 eV, and may move the onsets by as much."]}, "run_times": {"this_property": ["HSE06 single point with band energies (15 atoms, 36 k-points, bands at 3 k-points): 25 s on 16 vCPUs (Intel Xeon).", "r²SCAN single point with independent-particle optics (15 atoms, 100 k-points, 122 bands, k·p interpolation between the k-points): 54 s on 4 vCPUs (Intel Xeon).", "r²SCAN single point with independent-particle optics (15 atoms, 100 k-points, 1 k-point for the optics, 28 empty bands): 16 s on 4 vCPUs (Intel Xeon).", "Together these used 11 vCPU-minutes."]}}